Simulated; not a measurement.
{"what": "The least recoil energy that knocks TiO₃ off a surface, as in sputtering and in the ion step of plasma atomic layer etching", "surface": "bare TiN(100), then modified (N replaced by 2 O: 6 in the cell, or 8.4 per nm²)", "kick": "It's given to the group TiO₃, led by its Ti, with ligands that it shared with its neighbours, along the outward normal. All its atoms get the same velocity, whereas a real collision usually hits one. Of a recoil of the Ti alone, only 50% would be the motion of the group as a whole, so its threshold could be quite different.", "series": "Other records change the material, its ending, the modifier, its coverage, the kicked atoms or the angle.", "method": "Born–Oppenheimer molecular dynamics in plane-wave PAW DFT, with r²SCAN in VASP, a cutoff of 400 eV and no dipole correction. It has a shifted 2×2 mesh, Gaussian smearing of 0.2 eV, whose free energy it follows, and the PAW files N, O and Ti_pv.", "search": "The kicked atoms are given one common velocity, and the rest start still, at 0 K. Velocity Verlet moves them on VASP's forces, with no thermostat and a time step that keeps each move under about 0.1 Å. As bonds stretch, the electrons are solved again from spin-polarised starts, and a lower state is taken. A trial near the threshold then goes back to about where that state became the lower. The energy that it still gains is added to the outward motion of the kicked atoms and their ligands. A trial ends once the leading atom has turned back, or has come clear, with whatever it carries, by 2.5 Å more than the covalent radii's sum and at least 4 Å, or by 0.8 Å less once it's over the whole slab and pulled by under 0.2 eV/Å. One that does neither in 1.6 ps or 700 steps, or that nears the slab's next image, counts as not leaving. One that is clear counts as leaving if it has energy to spare. That is its kinetic energy along the normal, less the binding that remains and the numerical drift of the total energy, of which a hot molecule, or one with atoms that weren't kicked, is charged only its rise's share. The binding comes from the slab and the fragment calculated apart, each neutral and as it stands. Kicks are tried until one that takes it off and one that doesn't lie within 6%. That assumes that a stronger kick never does less, which can fail where the atom runs into others or can take them with it. Where that seemed likely, a weaker kick was tried too.", "limits": "This is one site and one direction, and counts only the first flight. What leaves is taken to be neutral, and the electrons stay in their lowest state that was found. Their total spin is free to change, which a real flight may be too quick for, and would then cost more. There are no vibrations, which would spread the threshold, and no spin–orbit coupling, which would lower it for a heavy open-shell atom. It isn't the ion energy at which sputtering begins, since an ion passes on only part of its energy, and that has to be turned outwards.", "check_against_measurements": "Three thresholds in r²SCAN were checked against electron-beam damage. A threshold's largest part is the energy to free an atom, which was checked by 24 elements' cohesive energies, without zero-point or spin–orbit terms. In r²SCAN those are a mean of 0.36 eV (6%) off, and the differences between elements 0.51 eV (25%), of which 94% have the right sign. The three thresholds meet the marks that were set beforehand, and those differences miss theirs, of 20%. Neither check has a surface of this sort, so it's unchecked.", "slab": "Ti₃₂N₂₆O₁₂, over 71 Å². The slab was cut from the bulk crystal, with 4 atomic layers. The lowest 2 are held at the bulk's places. The modified layer is the lowest, in r²SCAN+rVV10 in our DFT code, of those that learned potentials proposed after 15,290 trial structures. A plasma leaves a layer that is less ordered, and often thicker. Its lattice is r²SCAN+rVV10's, from our DFT code. Its free atoms were relaxed in r²SCAN in VASP, to a largest force of 0.04 eV/Å.", "threshold_in_r²SCAN": {"eV": 28.0, "between_eV": [27.48, 28.99], "found": "where the spare energy vanishes, by interpolation", "the_Ti_leaves_just_above_it_as": "TiO₃", "ratio_to_the_frozen_removal_energy": 1.62}, "the_kicked_atoms": {"about": "In r²SCAN, before the kick. Bonds are judged by distance, up to 1.25 times the covalent radii's sum, but none is counted between a compound's cations, and only one for an H on a non-metal. Bader's charges scatter by about 0.1 e between like atoms.", "kicked_mass_Da": 95.9, "depth_of_the_Ti_under_the_highest_atom_Å": 0.61, "bonds_to_the_rest_Å": {"Ti–O": [1.83], "O–Ti": [1.83, 1.83, 1.92, 2.14]}, "bonds_within_the_group_Å": {"Ti–O": [1.82, 1.83, 1.88]}, "Bader_charges_e": {"the_kicked_Ti": 2.14, "the_whole_group": -1.32, "mean_of_the_atoms_that_hold_it": {"O": -1.18, "Ti": 2.0}}}, "frozen_removal_energy": {"about": "The energy to take the kicked atoms far away with every atom frozen, theirs and the slab's, as single points on the r²SCAN structure. The slab and the free atoms are each neutral, and each the lowest that a few starting spins led to. The other methods start from r²SCAN's electronic states, and only rVV10 has long-range dispersion. Nothing relaxes, so it's more than a desorption energy.", "eV": {"r²SCAN": 17.26, "r²SCAN+rVV10": 17.65, "PBEsol": 17.48, "RPBE": 15.24}, "the_methods": "agree that it costs energy", "spread_eV": 2.41, "spread_%_of_r²SCAN's": 14.0, "moments_in_r²SCAN_μB": {"free TiO₃": 2, "the slab that is left": 1.14}, "note": "The slab that is left has 0.9 μB in PBEsol and 1.0 μB in RPBE."}, "trials_in_r²SCAN": [{"kick_eV": 24.46, "outcome": "the Ti turned back", "after_fs": 323, "steps_calculated": 167, "highest_rise_of_the_group's_centre_Å": 5.5, "drift_of_the_total_energy_%_of_the_kick": -0.3}, {"kick_eV": 27.48, "outcome": "TiO₃ comes clear, but would fall back", "after_fs": 358, "steps_calculated": 208, "highest_rise_of_the_group's_centre_Å": 7.35, "kinetic_energy_along_the_normal_eV": 0.05, "binding_that_remains_eV": 1.74, "spare_eV": -1.57, "drift_of_the_total_energy_%_of_the_kick": -1.1}, {"kick_eV": 28.99, "outcome": "TiO₃ leaves", "after_fs": 131, "steps_calculated": 98, "highest_rise_of_the_group's_centre_Å": 5.68, "kinetic_energy_along_the_normal_eV": 4.2, "binding_that_remains_eV": 1.48, "spare_eV": 2.89, "drift_of_the_total_energy_%_of_the_kick": -0.9}, {"kick_eV": 30.58, "outcome": "TiO₃ leaves", "after_fs": 111, "steps_calculated": 83, "highest_rise_of_the_group's_centre_Å": 5.47, "kinetic_energy_along_the_normal_eV": 6.3, "binding_that_remains_eV": 1.03, "spare_eV": 5.48, "gained_by_changes_of_spin_state_eV": 0.01, "drift_of_the_total_energy_%_of_the_kick": -0.9}], "the_slowest_flight_that_left": {"about": "In r²SCAN, after the kick of 28.99 eV. The rise, the kinetic energy and the pull are along the normal, for the centre of mass of the kicked atoms with any ligands that hung on them, less any that have broken away. Their moment is that within the PAW spheres, which hold only part of it.", "columns": ["fs", "rise_Å", "kinetic_energy_eV", "the_cell's_potential_energy_eV", "pull_back_eV_per_Å", "moment_μB"], "rows": [[7.14, 0.54, 26.42, 2.48, 7.37, 0.0], [14.45, 1.05, 22.42, 5.81, 7.86, 0.0], [21.73, 1.52, 18.93, 8.03, 7.05, 0.02], [30.09, 2.01, 15.64, 9.9, 6.38, 0.01], [39.56, 2.51, 12.53, 11.5, 6.13, 0.04], [50.93, 3.04, 9.37, 14.88, 5.68, 0.11], [62.42, 3.51, 7.14, 17.95, 3.72, 0.53], [77.8, 4.06, 5.71, 18.77, 2.07, 0.85], [91.45, 4.5, 4.89, 18.88, 1.51, 0.9], [108.42, 5.02, 4.39, 17.6, 0.51, 1.03], [124.79, 5.5, 4.24, 18.56, 0.23, 1.04]], "hardest_pull_eV_per_Å": 7.99, "at_a_rise_of_Å": 0.97, "as_TiO₃_comes_clear": {"angle_from_the_normal_deg": 18, "kinetic_energy_of_its_sideways_motion_eV": 0.44, "kinetic_energy_of_its_rotation_and_vibration_eV": 2.03, "kinetic_energy_of_the_slab_eV": 2.3, "largest_move_of_an_atom_of_the_slab_Å": 0.79}}, "tests_of_the_method": {"The frozen removal energy in r²SCAN on a shifted 4×4 mesh": {"eV": 17.31, "difference_eV": 0.05, "difference_%": 0.3}}, "structure": {"about": "In Å, with atoms counted from 0.", "cell": [[8.449, 0.0, 0.0], [0.0, 8.449, 0.0], [0.0, 0.0, 22.6]], "symbols": ["Ti", "Ti", "Ti", "Ti", "Ti", "Ti", "Ti", "Ti", "N", "N", "N", "N", "N", "N", "N", "N", "Ti", "Ti", "Ti", "Ti", "Ti", "Ti", "Ti", "Ti", "N", "N", "N", "N", "N", "N", "N", "N", "Ti", "Ti", "Ti", "Ti", "Ti", "Ti", "Ti", "Ti", "N", "N", "N", "N", "N", "N", "N", "Ti", "Ti", "Ti", "Ti", "Ti", "Ti", "Ti", "Ti", "N", "O", "N", "O", "O", "O", "N", "O", "O", "O", "O", "O", "O", "O", "O"], "positions": [[2.112, 4.224, 2.0], [4.224, 6.336, 2.0], [2.112, 0.0, 2.0], [4.224, 2.112, 2.0], [6.336, 4.224, 2.0], [0.0, 6.336, 2.0], [6.336, 0.0, 2.0], [0.0, 2.112, 2.0], [4.224, 4.224, 2.0], [6.336, 6.336, 2.0], [4.224, 0.0, 2.0], [6.336, 2.112, 2.0], [0.0, 4.224, 2.0], [2.112, 6.336, 2.0], [0.0, 0.0, 2.0], [2.112, 2.112, 2.0], [4.224, 4.224, 4.112], [6.336, 6.336, 4.112], [4.224, 0.0, 4.112], [6.336, 2.112, 4.112], [0.0, 4.224, 4.112], [2.112, 6.336, 4.112], [0.0, 0.0, 4.112], [2.112, 2.112, 4.112], [6.336, 4.224, 4.112], [0.0, 6.336, 4.112], [6.336, 0.0, 4.112], [0.0, 2.112, 4.112], [2.112, 4.224, 4.112], [4.224, 6.336, 4.112], [2.112, 0.0, 4.112], [4.224, 2.112, 4.112], [6.325, 4.227, 6.344], [0.002, 6.232, 6.228], [6.232, 0.002, 6.228], [0.046, 2.217, 6.233], [2.122, 4.183, 6.276], [4.227, 6.325, 6.344], [2.217, 0.046, 6.233], [4.183, 2.122, 6.276], [2.11, 6.336, 6.251], [0.012, 0.012, 6.237], [2.114, 2.114, 6.222], [4.218, 4.218, 6.202], [6.346, 6.346, 6.258], [4.228, 0.005, 6.192], [6.336, 2.11, 6.251], [-1.736, 4.207, 10.214], [2.25, 6.357, 8.332], [0.037, 0.037, 8.14], [1.742, 4.174, 10.08], [4.206, 6.713, 10.214], [6.268, 6.268, 8.354], [4.174, 1.742, 10.08], [6.357, 2.25, 8.332], [4.247, 6.458, 8.338], [2.862, 2.862, 10.693], [0.005, 4.228, 6.192], [4.346, 1.946, 8.274], [-0.174, 1.929, 8.287], [6.505, 8.399, 8.281], [-1.99, 4.247, 8.338], [-0.05, 6.505, 8.281], [1.929, 8.275, 8.287], [-2.543, 5.906, 10.483], [0.027, 4.123, 10.694], [2.498, 5.861, 10.397], [4.122, 0.027, 10.694], [1.946, 4.346, 8.274], [5.861, 2.498, 10.397]], "held_atoms": [0, 1, 2, 3, 4, 5, 6, 7, 8, 9, 10, 11, 12, 13, 14, 15, 16, 17, 18, 19, 20, 21, 22, 23, 24, 25, 26, 27, 28, 29, 30, 31], "kicked_atoms": [50, 65, 56, 66], "direction_of_the_kick": [0, 0, 1], "moves_of_over_0.2_Å_by_the_end_of_the_trial_at_28.99_eV": {"Ti 32": [-0.06, 0.04, 0.39], "Ti 36": [-0.05, 0.0, 0.28], "Ti 37": [-0.01, -0.11, 0.45], "Ti 39": [0.04, 0.0, 0.38], "N 43": [-0.01, -0.02, 0.23], "N 44": [-0.07, -0.04, 0.2], "N 46": [-0.07, 0.01, 0.21], "Ti 47": [-0.24, 0.06, 0.39], "Ti 48": [-0.2, -0.01, 0.22], "Ti 50": [0.71, 0.19, 5.66], "Ti 51": [-0.02, 0.12, 0.62], "Ti 52": [-0.23, 0.16, 0.46], "Ti 53": [0.25, -0.46, 0.28], "Ti 54": [0.06, 0.03, 0.35], "N 55": [-0.31, 0.06, 0.57], "O 56": [0.09, 0.22, 6.4], "O 58": [0.05, -0.03, 0.32], "O 59": [-0.09, -0.09, 0.19], "O 60": [-0.13, -0.09, 0.2], "N 61": [-0.06, 0.12, 0.29], "O 64": [0.02, 0.09, 0.56], "O 65": [1.0, 1.33, 6.27], "O 66": [1.28, -0.41, 4.41], "O 67": [-0.38, -0.02, 0.7], "O 69": [0.01, 0.04, 0.28]}}, "run_times": ["r²SCAN relaxation in VASP (70 atoms): 1,558 s on 32 vCPUs (Intel Xeon).", "single point in VASP (r²SCAN), 7 runs (66 to 70 atoms): 156 to 2,255 s each on 32 vCPUs (AMD EPYC, Intel Xeon).", "single points of a free atom or molecule in VASP, in several spin states (r²SCAN), 4 runs (4 atoms): 282 to 388 s each on 16 vCPUs (AMD EPYC).", "a leg of a r²SCAN trajectory in VASP, 21 runs (70 atoms): 970 to 9,306 s each on 32 vCPUs (AMD EPYC, Intel Xeon).", "single points in VASP (r²SCAN, r²SCAN+rVV10, PBEsol, RPBE), 2 runs (66 to 70 atoms): 621 to 664 s each on 32 vCPUs (AMD EPYC).", "single points of a free atom or molecule in VASP, in several spin states (r²SCAN, r²SCAN+rVV10, PBEsol, RPBE) (4 atoms): 677 s on 16 vCPUs (AMD EPYC).", "r²SCAN single point in VASP, with Bader's charges by critic2 (70 atoms): 237 s on 32 vCPUs (AMD EPYC)."]}